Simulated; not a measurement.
{"formula": "Sc5SiSe5", "space_group": "C2/m", "property": "orbital make-up of the electronic states", "method": {"name": "r²SCAN, with Löwdin's projections of the states", "program": "our DFT code", "known_error": "In our tests on 61 crystals, our DFT code and VASP agreed within 0.05 eV on a centre and 1 point on a share nine times in ten, but another choice of orbitals often changes a share by 10 to 60% of itself, and typically moves a centre by 0.1 eV, or by 0.3 for an early metal's d and 0.7 for a metal's p."}, "notes": ["Our DFT code projects the states on free atoms' orbitals, made orthogonal by Löwdin's method, and our own script averages over energy, so counts and shares are approximate.", "A shell's centre is the mean energy of the middle 80% of its filled states, over all its element's atoms, and its marks are the means around their 10% and 90% points. Its count includes its share of the bonds, so a formally empty shell has one too.", "Energies are from the Fermi level, and states are counted down to −17 eV. A shell may have gaps between its marks, so its centre is a mean and needn't be a level. Weight in a distant band can pull a mark far out, and the centre too.", "Densities of states are of both spins, and are converged to about 5%, except beside narrow peaks and in dips. Those at the Fermi level are averaged over about 0.1 eV, so beside a steep edge they take in its tail.", "The rest of the states lies in shells that aren't named, such as most elements' outer s, or in no orbital, as between the atoms. Most metals' empty p shells aren't projected on, so their neighbours' counts and shares take in part of that weight.", "The d shell of Sc is wide enough to take in part of the neighbours' states, so its weight in the filled states and at the Fermi level can be too high.", "These states are calculated without spin–orbit coupling, which would split Se 4p."], "values": {"filled_shells": {"Sc 3d": {"electrons_per_atom": 1.8, "centre_eV": -3.28, "lower_mark_eV": null, "upper_mark_eV": -0.9}, "Si 3p": {"electrons_per_atom": 3.4, "centre_eV": -2.15, "lower_mark_eV": -4.7, "upper_mark_eV": -1.4}, "Se 4p": {"electrons_per_atom": 4.7, "centre_eV": -4.02, "lower_mark_eV": -5.4, "upper_mark_eV": -2.4}}, "states_at_the_fermi_level_per_eV_per_atom": 0.23, "mean_states_per_eV_per_atom_in_ranges_from_the_fermi_level": {"−1.5 to 0 eV": 0.14, "−0.3 to 0 eV": 0.19, "0 to 0.3 eV": 0.3, "0 to 1.5 eV": 0.65}, "shares_at_the_fermi_level_percent": {"Sc 3d": 85, "Se 4p": 7, "Si 3p": 3, "the rest": 5}, "states_at_the_fermi_level_per_eV_per_atom_of_its_element": {"Sc 3d": 0.42, "Si 3p": 0.073, "Se 4p": 0.036}}, "structure": {"cell": {"a": 12.207, "b": 5.439, "c": 7.687, "beta": 108.45}, "sites": [["Sc", "2a", 0, 0, 0], ["Sc", "4i", 0.339, 0, 0.671], ["Sc", "4i", 0.3413, 0, 0.1699], ["Si", "2b", 0, 0.5, 0], ["Se", "2d", 0, 0.5, 0.5], ["Se", "4i", 0.1703, 0, 0.334], ["Se", "4i", 0.1697, 0, 0.8362]], "relaxed_in": "r²SCAN", "starting_structure": "a calculated one from the Alexandria database"}, "ground_state": {"method": "r²SCAN", "program": "our DFT code", "energy_above_hull_meV_per_atom": 1, "magnetic_order": "none"}, "notes_on_the_results": {"notes": ["Part of Sc 3d lies far down, among the s bands, which pull its lower mark down to −8.2 eV, so that isn't given as a value.", "Within 1.5 eV of the Fermi level the density of states, per eV and atom and averaged over about 0.1 eV, is highest (1.50) at the upper end of that range. Within 1.5 eV of the Fermi level it is lowest (0.015) at −0.75 eV."]}, "run_times": {"this_property": ["Our DFT code, r²SCAN single point with density of states (11 atoms, 245 k-points, 1,521-point k-mesh for the density of states): 37 s on 16 vCPUs (AMD EPYC)."]}}